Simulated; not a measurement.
{"material": "amorphous Al₆₄Si₃₆ oxide", "nominal_atomic_percent": {"Al": 23.88, "O": 62.69, "Si": 13.43}, "how_its_cells_were_made": "The learned potential PET-MAD-S 1.6 cooled 6 melts of about 100 atoms (starting temperature 3500 to 4000 K) at 78 to 88 K/ps, with its pressure corrected to DFT's, to 45% of their starting temperature, and then to 300 K in a few ps. VASP, in r²SCAN+rVV10 without spin, then relaxed each glass's atoms and volume at 0 K. Springs kept the hot anions from pairing. So fast a quench leaves more disorder than a real glass has, and the composition may really crystallise or unmix.", "cell": "Number 3 of 6. One cell's values scatter about the glass's.", "atoms_in_the_cell": {"Al": 24, "O": 62, "Si": 13}, "structure": {"method": "A learned potential's quench, last relaxed in r²SCAN+rVV10 by our DFT code.", "cubic_cell_side_angstrom": 10.453, "positions_angstrom": {"Al": [[6.69, 0.87, 2.13], [3.65, 9.79, 8.96], [10.13, 1.63, 5.89], [1.91, 6.0, 4.73], [4.02, 7.24, 9.62], [9.55, 1.55, 2.63], [5.58, 1.96, 4.77], [0.02, 4.23, 3.79], [2.46, 5.8, 0.86], [7.53, 8.3, 2.73], [3.71, 0.83, 2.34], [2.68, 1.76, 9.63], [6.74, 8.5, 10.28], [5.6, 6.03, 1.11], [8.92, 1.55, 8.41], [0.09, 8.32, 6.71], [2.04, 6.28, 7.68], [9.02, 6.82, 5.04], [0.46, 9.72, 4.45], [2.53, 2.75, 4.83], [1.89, 2.78, 2.0], [1.24, 7.77, 9.84], [1.94, 0.32, 6.98], [6.01, 6.97, 5.29]], "O": [[6.83, 1.06, 8.45], [2.6, 7.09, 3.48], [3.68, 7.19, 7.77], [9.58, 0.09, 9.03], [0.17, 2.97, 2.47], [8.21, 5.34, 5.71], [10.04, 8.32, 4.94], [2.45, 4.26, 1.47], [8.47, 1.15, 6.66], [1.03, 6.87, 1.07], [9.91, 0.59, 1.26], [1.04, 4.91, 7.22], [5.86, 1.07, 0.62], [2.03, 0.43, 8.72], [9.62, 3.19, 5.06], [10.25, 2.51, 7.62], [7.86, 2.3, 2.24], [5.42, 5.85, 9.69], [0.8, 7.64, 8.19], [8.48, 2.53, 9.76], [3.15, 5.36, 5.98], [3.61, 9.55, 2.39], [6.96, 2.97, 4.91], [4.23, 3.05, 5.31], [2.75, 1.57, 0.93], [10.18, 4.49, 9.37], [10.06, 0.8, 4.18], [7.28, 9.3, 7.13], [8.51, 4.48, 3.34], [5.65, 3.24, 9.58], [0.07, 5.91, 4.38], [7.76, 7.65, 9.18], [4.3, 1.07, 9.11], [0.98, 8.99, 2.69], [8.45, 4.62, 0.81], [7.59, 4.73, 8.69], [1.91, 7.43, 6.07], [6.41, 6.9, 6.98], [6.54, 7.53, 1.37], [2.76, 8.62, 9.92], [5.25, 1.36, 3.13], [5.21, 4.4, 7.35], [9.13, 7.68, 2.33], [7.38, 10.01, 2.96], [7.4, 7.43, 4.29], [2.24, 9.6, 4.63], [2.36, 6.15, 9.53], [9.01, 7.41, 6.86], [1.64, 1.78, 5.98], [2.62, 1.84, 3.34], [2.0, 3.19, 9.01], [6.16, 4.57, 1.93], [3.98, 6.66, 0.99], [5.48, 5.37, 4.82], [3.34, 9.61, 7.1], [10.36, 8.76, 0.24], [7.82, 9.75, 0.38], [4.57, 8.01, 5.28], [5.15, 8.76, 9.5], [0.4, 10.11, 6.45], [1.76, 4.18, 4.21], [5.82, 0.73, 5.96]], "Si": [[5.77, 1.63, 9.59], [3.46, 8.11, 6.41], [8.15, 3.99, 4.93], [4.57, 4.62, 5.88], [7.64, 3.98, 2.04], [0.08, 8.01, 1.74], [0.69, 3.76, 8.27], [5.97, 4.62, 8.75], [9.35, 10.11, 0.08], [7.6, 7.75, 7.6], [8.67, 4.11, 9.74], [7.02, 0.39, 6.92], [2.59, 8.7, 3.31]]}}, "density": {"method": "The volume that VASP's r²SCAN+rVV10 gave after the learned potential's quench.", "known_error": "It was 4% from the measured density (root mean square) in 45 oxide glasses and dense films.", "g_per_cm3": 2.91}, "thermal_conductivity": {"method": "Calculated by the harmonic theory of Allen and Feldman, in r²SCAN+rVV10 without spin, by our plane-wave PAW DFT code. That relaxed the cell's atoms again at its volume, to 0.003 eV/Å, and found its force constants by perturbation theory, at 500 eV and Γ. They were interpolated to 4×4×4 wavevectors, with the long-ranged forces of the Born charges. A mode's diffusivity sums its couplings to the others by the heat flux, and we gave that sum's delta function a Gaussian's standard deviation of 1.5 meV, which is four spacings of the lower half of the modes. The modes have Bose–Einstein statistics, and the structure is frozen at every temperature. Anharmonicity, the long free paths of sound waves, any electrons' heat and a film's interfaces are left out.", "known_error": "It usually reads low, and it failed its check on films. For about 55 bulk oxide glasses at room temperature, it gave a median 0.8 of the measured value, and 0.65 to 1.1 for eight in ten. About a quarter of those were measured as diffusivities, which we multiplied by our own heat capacities. For 19 oxide and nitride films the median was 0.8 too, but that range was 0.5 to 1.6, and it predicted the changes between one laboratory's films no better than assuming none. In–Zn and In–Ga–Zn oxides read 0.45 to 0.75, and no oxide of Hf or Zr could be checked. Other temperatures are nearly unchecked, and the cold values can be much lower still, as Si₃N₄'s was at 100 K.", "at_300_k_w_per_m_k": 1.19, "along_x_y_and_z_at_300_k_w_per_m_k": [1.2, 1.24, 1.14], "by_temperature_w_per_m_k": {"100 K": 0.492, "150 K": 0.749, "200 K": 0.943, "250 K": 1.09, "300 K": 1.19, "400 K": 1.33, "500 K": 1.41, "600 K": 1.46}}, "dielectric_response": {"method": "Perturbation theory in r²SCAN+rVV10 by our DFT code, on a shifted 2×2×2 mesh, with the ions' part from the harmonic modes at Γ. One soft mode can dominate that part in a cell.", "known_error": "These weren't themselves checked against measurements. In 356 oxide cells both constants were a median 2% above those of a method in VASP, whose static constant erred by about 25% against measured oxides. That one was 1.6 to 1.8 times too high for five of nine films with much La or Zr, and only 0.4 to 0.6 of the four highest measured constants, those of Nb₂O₅, SrTa₂O₆, LaLuO₃ and a bismuth borate.", "electronic_dielectric_constant": 2.62, "static_dielectric_constant": 6.63, "mean_born_charges_e": {"Al": 2.77, "O": -1.75, "Si": 3.21}}, "run_times": ["r²SCAN+rVV10 relaxation, perturbation theory with a field and Allen–Feldman sums in our DFT code (99 atoms): 341 s on 16 vCPUs (AMD EPYC)."]}